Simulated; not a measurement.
{"fragment": "TiCl4", "formula": "TiCl4", "covered_by": "Ti*, 25 in the cell, or 17.9 a nm²", "face": "Al₃Ti(110)", "about": "Part of a network of reactions for the thermal atomic layer deposition of Al3Ti on itself. The slab was cut from the crystal at rev-vdW-DF2's lattice (a = 3.833, c = 8.610 Å), and is 8.1 Å thick, with its lowest 57% of atoms held and Al outermost. In rev-vdW-DF2 it had the lowest surface energy of 23 endings of 9 low-index faces that aren't polar, each in its smallest cell, at chemical potentials midway between those of the film's equilibria with its two neighbouring solids. In rev-vdW-DF2's tests of this slab with Cl, CO and an adatom, a finer k-mesh than the energies' moved an energy of adsorption by up to 0.03 eV (1.9%), a wider cell (where the site was the same) by 0.007 eV (0.5%), and more held layers by 0.07 eV (4.5%), where the percentages are of those energies' mean size.", "method": "Plane-wave PAW DFT in our DFT code. rev-vdW-DF2 made the structures and vibrations, from starts that learned potentials proposed, and r²SCAN+rVV10, optB88-vdW and RPBE are single points on those structures. optB88-vdW is close kin to rev-vdW-DF2, so their agreement shows little. RPBE has no dispersion, so it binds large fragments too weakly, to the slab and to each other. A star marks what is adsorbed. Energies are electronic, with no zero-point energy unless they say so. PET-MAD ran with D3 dispersion. The slab is Al66Ti18, with its lowest 48 atoms held, in a cell of 1.40 nm² by 27.5 Å, with a dipole correction. Its k-mesh is 2×2 shifted for structures and 3×3 shifted for energies, which are extrapolated from a Gaussian smearing of 0.2 eV. Each energy had a search for lower electronic states. rev-vdW-DF2's also tested for a magnet, and the other methods have spin only where it found one. But r²SCAN+rVV10, which favours magnets, was tried with spin on this layer in any case. In a bond or a structure the slab's atoms are marked (s) and the layer's (l), and z is from the slab's highest atom under the layer alone. Atoms count as bonded within 1.22 times the sum of their covalent radii plus 0.1 Å, and hollows of different stacking aren't told apart. Wavenumbers are with the slab held still, so by the reduced mass the stretch of a bond to one of its atoms is too low, by up to about half where that atom is much the lighter. The layer is held still too, so the stretch of a heavy atom's bond to one of its light atoms can be several times too low. The layer serves as the surface. Its atoms stay near their places in the lowest arrangement found in which all touch the slab, and none of the slab's moves by over about 1.8 Å. Each energy is taken against that layer alone. Whatever the equation names is added to the whole layer. Whether such a layer would form, or last at a process's temperature, isn't tested here.", "the_layer_alone_in_rev-vdW-DF2": {"copies_by_their_bonds": {"Ti to 1 Al": 11, "Ti to 4 Al and 1 Ti": 6, "Ti to 5 Al": 6, "Ti to 2 Al": 2}, "contacts_of_bonding_length_between_copies": {"Ti–Ti": 77}, "it_rebuilds_the_face": "It moves atoms of the slab by up to about 1.1 Å."}, "known_errors": ["Against 9 binding energies of H, O and small molecules on Ru, Rh and Ir, derived from measurements, the mean absolute error was 0.33 eV (29% of the mean size) in rev-vdW-DF2, 0.49 (43%) in r²SCAN+rVV10, 0.33 (29%) in optB88-vdW and 0.29 (25%) in RPBE. In rev-vdW-DF2, all of them were too strong. RPBE's error is mostly that of NH₃ and two alkanes, which it binds too weakly or not at all. In rev-vdW-DF2, 7 differences between them of over 0.2 eV (0.61 on average) were 25% off, and 100% had the right sign. So rev-vdW-DF2 missed our pass mark (0.2 eV and 25%, with differences under 50% off and 85% right in sign). Trends between faces are barely tested. No measured case had a halogen, a precursor or a large ligand, or was on Mo or a compound.", "In all 26 whole reactions that were checked against tabulated enthalpies (of metal halides, carbonyls and RuO₄), all four methods put the way from the gaseous precursor to the film too far uphill, by a mean 1.6 to 1.9 eV a molecule (47% to 57% of the mean size). Their spread doesn't show this error, and how it's shared among the steps is unknown.", "That check is of clean faces. Among spectators only two values were checked, water's binding among O on Ru and CO's barrier to burning among O on Rh (with 0.44 of a layer, against the measured 0.5), and the mean absolute error was 0.18 eV (20% of the mean size) in rev-vdW-DF2, 0.33 (37%) in r²SCAN+rVV10, 0.18 (21%) in optB88-vdW and 0.27 (30%) in RPBE. These are too few for a pass.", "A lower arrangement may exist. A fragment that is no step's reactant has seldom had such a start.", "Of 161 random states and tops on covered faces, a search twice as long from another seed found one lower by over 0.1 eV for 29 (18%), by 1.12 eV at most, and only a higher one for 25. It found one for 1 of the 2 that had none.", "In 14 random cases with no spin in the narrower cells, VASP's r²SCAN+rVV10 gave the saddles' heights over their two ends within 0.008 eV of this program's on average (1.0% of their mean size), and 0.04 eV at worst."], "search": "The learned potential PET-MAD relaxed 112 starts, and then 96 changes to the lowest. The starts brought the free molecule down onto the layer, and as that could bond its centre to the surface, 72 more were docked. Another learned potential relaxed the lowest again, with more starts. DFT relaxed 5 of the proposed structures.", "reaction": "TiCl4(g) → TiCl4*", "its_energy_eV": {"covered": {"rev-vdW-DF2": -6.64, "r²SCAN+rVV10": -7.17, "optB88-vdW": -6.67, "RPBE": -5.05, "range": "2.12 eV, 33% of their mean size (0.53 eV without RPBE)", "signs": "agree"}, "clean": {"rev-vdW-DF2": -2.34, "r²SCAN+rVV10": -2.47, "optB88-vdW": -2.37, "RPBE": -1.07}}, "rise_from_the_clean_face_eV": {"rev-vdW-DF2": -4.3, "r²SCAN+rVV10": -4.7, "optB88-vdW": -4.3, "RPBE": -3.98, "range": "0.72 eV, 17% of their mean size (0.40 eV without RPBE)", "signs": "agree"}, "in_rev-vdW-DF2": {"bonded": "Ti to 7 Ti; Cl to 2 Ti (×4)", "bonded_on_the_clean_face": "Ti to 4 Al and 1 Ti; Cl to 1 Al (×4)", "bonds_to_the_slab_Å": {"Ti1–Ti(l)": [2.71, 2.72, 2.81, 2.86, 3.34, 3.38, 3.38], "Cl2–Ti(l)": [2.38, 2.67], "Cl3–Ti(l)": [2.4, 2.63], "Cl4–Ti(l)": [2.4, 2.65], "Cl5–Ti(l)": [2.4, 2.66]}, "own_bonds_Å": {"Ti1–Cl2": 2.6, "Ti1–Cl3": 2.62, "Ti1–Cl4": 2.61, "Ti1–Cl5": 2.64}, "bader_charge_e": "not given, as its basins were doubtful", "work_function_eV": {"the_layer_alone": 3.64, "with_it": 4.09}, "moment_of_the_cell_μB": 0.54, "wavenumbers_cm-1": "71 85 88 108 114 123 138 159 180 185 201 229 241 249 257", "structure_Å": "Ti1 0.00 0.00 2.98; Cl2 -1.63 1.73 4.04; Cl3 1.53 1.84 4.05; Cl4 1.62 -1.74 4.07; Cl5 -1.58 -1.86 4.00; Ti(l) 0.10 -2.55 2.05; Ti(l) -2.58 1.79 1.85; Ti(l) -0.04 2.55 2.07; Ti(l) 1.29 0.00 0.49; Ti(l) 2.69 -1.76 1.93; Ti(l) 2.58 1.90 1.90; Ti(l) -1.27 -0.08 0.42; Ti(l) -2.61 -1.92 1.83"}, "doubts": ["Some of these results are doubtful; see the notes after them."], "notes_on_the_results": {"doubts": ["TiCl4* moves an atom of the slab or the layer by 0.8 Å, so it doesn't simply lie on the face as that was cut.", "TiCl4* had the program's warning on its electronic state: unconfirmed state.", "On PET-MAD 97 of 112 starts of TiCl4* broke up, so it may split as it lands. Its state is only the lowest that stayed whole.", "The layer alone had the program's warning on its electronic state: changed order."]}, "run_times": ["a search for a fragment's layers with the learned potential PET-MAD (114 atoms): 2,484 s on 16 vCPUs (AMD EPYC).", "anneals by molecular dynamics, and relaxations with a learned potential, and not DFT (109 atoms): 107 s on one shared H100.", "relaxations with a learned potential, and not DFT, 2 runs (109 to 114 atoms): 1 to 14 s each on one shared H100.", "rev-vdW-DF2 relaxation of a slab in our DFT code, 8 runs (109 to 114 atoms): 106 to 723 s each on 16 vCPUs (AMD EPYC, Intel Xeon).", "rev-vdW-DF2 single point on a slab in our DFT code, with a search for lower electronic states, 4 runs (109 to 114 atoms): 36 to 1,130 s each on 16 vCPUs (AMD EPYC, Intel Xeon).", "a search for a fragment's poses with the learned potential PET-MAD (114 atoms): 1,322 s on 16 vCPUs (Intel Xeon).", "r²SCAN+rVV10 single point on a slab in our DFT code, with a search for lower electronic states (109 atoms): 441 s on 16 vCPUs (Intel Xeon).", "optB88-vdW single point on a slab in our DFT code, with a search for lower electronic states (109 atoms): 60 s on 16 vCPUs (AMD EPYC).", "RPBE single point on a slab in our DFT code, with a search for lower electronic states (109 atoms): 184 s on 16 vCPUs (Intel Xeon).", "r²SCAN+rVV10 single point on a slab in our DFT code, with a search for lower electronic states, 2 runs (109 to 114 atoms): 2,015 to 3,873 s each on 32 vCPUs (AMD EPYC).", "rev-vdW-DF2 single point on a slab in our DFT code, with a search for lower electronic states (114 atoms): 241 s on 32 vCPUs (AMD EPYC).", "rev-vdW-DF2 force constants of an adsorbate by finite differences in our DFT code (114 atoms): 910 s on 16 vCPUs (AMD EPYC).", "optB88-vdW single point on a slab in our DFT code, with a search for lower electronic states (114 atoms): 319 s on 32 vCPUs (AMD EPYC).", "RPBE single point on a slab in our DFT code, with a search for lower electronic states (114 atoms): 705 s on 32 vCPUs (Intel Xeon)."]}